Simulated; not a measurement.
{"formula": "La8Bi5As", "space_group": "I-4", "property": "magnetic ground state among collinear orders", "method": {"name": "r²SCAN+rVV10", "program": "dft", "known_error": "On metals with no moment on V to Ni or in an f shell in our tests, it told rightly whether a magnet has a net moment or is an antiferromagnet in 4 of 7, gave moments to 7 of 18 that have no magnetic order, and made weak magnets' moments several times too large. Its competing phases and elements may have used any of our builds. Put on one zero, their energies agreed within 0.13 meV per atom in nine of ten, but about one magnetic run in fifty ended in another state."}, "notes": ["The moments are spins alone, and a site's is that within a sphere whose radius is about 0.4 of its atom's shortest bond.", "A label such as La1 counts that element's sites, in the structure's order.", "The values with spin–orbit coupling rest on a further run, with no atom moved and the spins started along c. All the others leave it out."], "caution": "Some of these results are doubtful; see the notes after them.", "structure": {"cell": {"a": 9.713, "c": 9.812}, "sites": [["La", "8g", 0.0694, 0.3226, 0.949], ["La", "8g", 0.0717, 0.1976, 0.2988], ["Bi", "2a", 0, 0, 0], ["Bi", "8g", 0.1186, 0.2456, 0.6261], ["As", "2c", 0, 0.5, 0.25]], "relaxed_in": "r²SCAN+rVV10", "starting_structure": "a calculated one from the Alexandria database"}, "values": {"magnetic_order": "ferromagnetic", "kind_of_order_is_decided_in_this_method": true, "net_moment_μB_per_formula_unit": 3.88, "magnetisation_T": 0.098, "site_moments_μB": {"La1": 0.23, "La2": 0.17}, "spin_polarisation_at_fermi_level_percent": -24, "with_spin_orbit": {"sizes_of_spin_moments_μB": {"La": 0.2}, "net_spin_moment_μB_per_formula_unit": 3.92}, "without_it_on_the_same_k_points": {"sizes_of_spin_moments_μB": {"La": 0.2}, "net_spin_moment_μB_per_formula_unit": 3.91}, "list_of_orders": [{"order": "parallel spins", "energy_meV_per_magnetic_atom": 0}, {"order": "no moments", "energy_meV_per_magnetic_atom": 4.5}]}, "ground_state": {"method": "r²SCAN+rVV10", "program": "dft", "energy_above_hull_meV_per_atom": 35}, "notes_on_the_results": {"notes": ["By their coarse meshes of k-points, the list's energies can be several meV off.", "The polarisation is averaged over about 0.1 eV, and is negative since it favours the minority spin.", "DFT often gives a metal weak moments that the real one lacks, so this one's may not be real.", "This is the lowest state found from 43 collinear starts. The list's distances and energies, per La, are from rougher runs with fewer k-points, on the structure relaxed from parallel spins. With the two compared states relaxed and with the full k-points, the best other state lies 5.0 meV per La higher."]}}